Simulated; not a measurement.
{"formula": "YbGa4", "space_group": "C2/m", "property": "plasma frequency and Fermi velocity", "method": {"name": "r²SCAN", "program": "The DFT code and BoltzTraP2 26.3.1", "known_error": "In our tests on 28 metals, its plasma frequencies missed the measured ones by 13% in the median and were mostly too high, most of all in the magnets Fe and FeSn, at 1.7 and 2.6 times the measured."}, "notes": ["The sums over the Fermi surface are at 300 K, without spin–orbit coupling. The plasma frequency is Drude's, unscreened. All electrons are taken to have one mean free path λ, which isn't calculated. Correlations that make electrons heavier are left out.", "The remaining notes are on the crystal's structure and ground state.", "r²SCAN binds trivalent Yb too weakly, by about 0.6 eV for each Yb atom beyond its usual error, and divalent YbCl₂ by 0.4, in our tests against measurement. It also puts Yb's filled 4f levels too high, which narrows the gap of a compound of divalent Yb or closes it."], "caution": "Some of these results are doubtful; see the notes after them.", "values": {"plasma_frequency_eV": 3.31, "rms_fermi_velocity_1e5_m_per_s": 5.75, "resistivity_times_mean_free_path_1e-16_ohm_m2": 28.1, "lowest_plasma_frequency_eV": 2.31, "highest_plasma_frequency_eV": 3.76, "resistivity_times_mean_free_path_along_best_axis_1e-16_ohm_m2": 22.7, "resistivity_times_mean_free_path_along_worst_axis_1e-16_ohm_m2": 51.0}, "structure": {"cell": {"a": 6.074, "b": 6.045, "c": 6.025, "beta": 119.03}, "sites": [["Yb", "2a", 0, 0, 0], ["Ga", "4h", 0, 0.2313, 0.5], ["Ga", "4i", 0.4056, 0, 0.7702]], "relaxed_in": "r²SCAN", "starting_structure": "a measured one from the Crystallography Open Database"}, "ground_state": {"method": "r²SCAN", "program": "dft", "energy_above_hull_meV_per_atom": 0, "magnetic_order": "none"}, "notes_on_the_results": {"notes": ["The plasma frequency is 3.76 eV along a, 3.66 along b and 2.31 normal to the ab plane, with a root mean square of 3.31. On their own k-mesh, these sums have 0.25 states per eV and atom at the Fermi level.", "The resistivity times λ is 22.7 × 10⁻¹⁶ Ω m² along b, 23.2 at 2° from a and 51.0 at 2° from the normal to the ab plane, with a harmonic mean of 28.1.", "A check of the slopes at some points suggests that the interpolation makes the plasma frequency about 5% too low.", "The remaining notes are on the crystal's structure and ground state.", "Spin–orbit coupling takes the ground state's density of states at the Fermi level from 0.24 to 0.37 per eV per atom."]}, "run_times": {"this_property": ["r²SCAN single point with band energies (5 atoms, 567 k-points, bands at 221 k-points): 25 s on 4 vCPUs (AMD EPYC).", "r²SCAN single point with band energies, 13 runs (5 atoms, 567 k-points): from 10 s (bands at 320 k-points) to 52 s (bands at 2,464 k-points) on 16 vCPUs (AMD EPYC), summing to 5.2 min.", "BoltzTraP2, band interpolation and Boltzmann transport, 3 runs (5 atoms, 9 bands): from 23 s (221 irreducible k-points) to 41 s (1,587 irreducible k-points) on 4 vCPUs (AMD EPYC), summing to 93 s.", "BoltzTraP2, band interpolation and Boltzmann transport, 2 runs (5 atoms, 9 bands): 2.0 min (4,201 irreducible k-points) and 8.5 min (12,321 irreducible k-points) on 32 vCPUs (AMD EPYC).", "Together these used 7.1 vCPU-hours."]}}